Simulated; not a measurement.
{"material": "amorphous SiO₂/largely crystalline HfO₂ with an oxide layer of 50% Dy and 50% Ra, at 3.6×10¹⁴ cations/cm²", "family": "thinner and thicker dipole layers between amorphous silica and largely crystalline hafnia", "design": {"dopant": "Ra", "codopant": "Dy", "share": 50, "cations": 4}, "added_cations_1e14_per_cm2": {"Dy": 1.81, "Ra": 1.81}, "method": "Learned potentials made this structure. NEP89 quenched the two films, and PET-MAD relaxed them, and then, with every mass set to 25 u, melted the middle of the stack at 5000 K, held it at 3200 K for 4.5 ps, cooled it to 1400 K in 9 ps and then to 100 K, and relaxed it. r²SCAN in our DFT code at 500 eV (PAW, Γ point, dipole correction) then relaxed it for up to 12 steps, towards 0.12 eV/Å. Atoms tagged 0 stayed where the potentials put them, and those tagged 2 moved as one body. The undoped stacks' and crystalline oxides' values were calculated beforehand in our DFT code, with the same PAW files. A threshold shift is the vacuum step of a blank, which is the same stack with a layer of HfO₂, less this stack's. The learned potential is poor for open 4f shells, so it melted Y in place of Dy, and only the DFT relaxation tells the two apart. There Dy is trivalent, with its 4f electrons held in the core, so their levels are left out of the gap. The blank's layer has as many cations as this one. What HSE06 adds to the blank is taken from a blank with eight. No cell was tested for whether bonds still join the silica to the hafnia.", "check_against_measurements": "At this dose the method failed its check. With La, Al and Y, mean shifts from the blank were 0.165 V off, where predicting no shift gives 0.166, though the three came out in the measured order. From the stack with no layer, which wasn't the check's zero, they were 0.05 V off. The measured values were interpolated or scaled from other doses, and the other elements and quantities are unchecked at this one. Measured with Dy alone, in other stacks: about −0.25 V from a 1 nm cap, of which an unknown share reached the interface (Van Elshocht et al., Journal of Vacuum Science and Technology B 27, 209, 2009). No measured shift was compared for Ra.", "limits": "There is no silicon channel, gate metal or fixed charge, and the layer was put at the interface by hand. The potentials have no explicit long-range electrostatics. PET-MAD's energies favour large dipoles more than r²SCAN's do, so it probably exaggerates differences between layers. The slab's free faces can set its gap. The melt's height is fixed by an assumed volume for each oxide, which the added thickness mostly repeats.", "note": "This is one small glass. Its step scatters from glass to glass by 0.6 to 1.2 V, depending on the layer, so only the mean of many is a prediction. A state's shares are as our DFT code divides it among the atoms, and another division would give other shares.", "caution": "Some of these results are doubtful; see the notes after them.", "zero_of_the_shifts": "The blank only adds HfO₂ to HfO₂, which should shift nothing, yet its vacuum step lies 0.21 ± 0.05 V from that of the stack with no layer, for an unknown cause. So the zero of these shifts is unsure by about that much, and those from the blank were mostly more negative than the measured ones.", "threshold_shift_of_all_cells_V": {"mean": -0.518, "standard_error": 0.079, "cells": 128, "mean_from_the_stack_with_no_layer": -0.305}, "r2SCAN": {"vacuum_step_hafnia_less_silica_eV": -0.721, "slab_gap_eV": 4.168, "highest_filled_state_shares": {"Si": 0.0, "O": 0.95, "Hf": 0.05, "Dy": 0.0, "Ra": 0.01}, "lowest_empty_state_shares": {"Si": 0.01, "O": 0.46, "Hf": 0.48, "Dy": 0.01, "Ra": 0.03}, "threshold_shift_V": -0.6, "largest_force_left_eV_per_angstrom": 0.042, "dopants": {"Dy": {"effective_coordination_number": 4.86, "oxygen_bond_angstrom": 2.24, "share_of_its_oxygens_on_Si": 0.44, "share_of_its_oxygens_on_Hf": 0.78}, "Ra": {"effective_coordination_number": 6.62, "oxygen_bond_angstrom": 2.856, "share_of_its_oxygens_on_Si": 0.4, "share_of_its_oxygens_on_Hf": 0.8}}, "Si_O_Si_bridges": 43, "oxygens_on_one_Si": 10, "O_O_bonds": 0}, "structure_from_the_learned_potentials": {"cell_angstrom": [10.5, 10.5, 28.0], "elements": "Si Si O O O O Si Si O Si Si Si O O Si O O O O O Si Si Si O Si Si O O Si Si O Si O O O O O Si Si O O O O O O O O O O O Si O Si O O O Si O O O Si O O O O O O O O Si Si O O O O O Hf Hf Hf O O O Hf O O O O O Hf O Hf O Hf O O O O Hf O O Hf O Hf Hf Hf O O Hf Hf O Hf O O O O O Hf O O O O O Hf Hf Hf O Hf O Hf O O O O O O Hf O O O O O Hf O Hf O Dy O Ra Ra O O Dy O", "tags": "111011101000100000101010100111110001000011100110010010100101111001100101112111111212122221212121122212221112112222121112212121122211112222221121111111111", "positions_angstrom": [[1.973, 8.619, 14.958], [8.147, 1.034, 9.113], [1.862, 5.712, 9.484], [2.651, 1.291, 7.144], [2.605, 8.276, 13.5], [8.841, 6.256, 11.535], [3.627, 9.371, 12.746], [8.625, 1.405, 6.034], [6.148, 6.694, 11.82], [2.862, 2.906, 7.074], [1.826, 6.92, 8.427], [10.411, 3.842, 5.985], [5.022, 9.168, 13.587], [6.499, 3.457, 7.308], [7.624, 4.631, 7.352], [4.256, 3.054, 6.153], [7.015, 5.874, 6.528], [8.949, 10.359, 5.612], [7.899, 8.277, 12.823], [7.37, 8.236, 5.486], [0.238, 0.585, 11.019], [3.783, 0.12, 7.182], [2.993, 4.607, 9.746], [3.461, 9.398, 6.15], [7.644, 7.347, 11.529], [7.291, 8.768, 8.692], [8.755, 1.414, 7.678], [5.714, 0.461, 16.699], [1.38, 3.358, 12.041], [7.582, 3.81, 10.098], [0.564, 2.021, 11.743], [5.284, 5.371, 11.382], [2.096, 7.242, 5.281], [6.136, 8.044, 7.802], [7.091, 1.838, 5.548], [4.242, 5.079, 12.559], [9.135, 4.276, 6.898], [0.604, 6.722, 5.768], [6.324, 7.329, 6.339], [3.176, 3.6, 8.533], [9.208, 0.716, 14.583], [10.359, 9.987, 12.125], [7.286, 2.3, 9.643], [7.843, 4.937, 8.916], [9.776, 2.42, 5.403], [7.569, 8.063, 10.105], [1.71, 8.31, 9.259], [1.421, 3.504, 6.568], [3.222, 7.095, 7.604], [8.918, 3.715, 10.989], [3.409, 7.758, 6.126], [8.639, 8.682, 7.733], [9.281, 4.806, 12.115], [4.869, 7.239, 5.617], [3.502, 9.083, 11.139], [10.0, 7.893, 5.504], [8.78, 8.806, 6.085], [1.584, 0.197, 10.176], [7.026, 10.352, 8.94], [6.408, 4.218, 11.166], [3.646, 4.127, 13.739], [8.647, 4.538, 13.562], [4.766, 2.995, 13.952], [5.224, 0.85, 6.957], [3.758, 9.966, 8.643], [2.49, 3.652, 10.929], [4.387, 5.404, 10.042], [0.204, 5.249, 5.148], [0.657, 6.54, 7.386], [2.659, 9.531, 9.801], [5.748, 2.313, 6.436], [9.411, 0.726, 10.073], [2.203, 3.404, 13.439], [5.759, 4.287, 17.32], [7.986, 2.511, 22.847], [3.34, 1.945, 15.745], [4.507, 3.955, 18.86], [5.267, 0.59, 18.623], [5.316, 7.659, 18.703], [8.974, 5.129, 17.773], [3.156, 4.26, 17.397], [2.736, 6.016, 22.84], [7.732, 0.556, 15.932], [10.427, 2.514, 22.79], [0.352, 8.613, 14.736], [7.988, 6.01, 22.842], [2.729, 9.515, 22.844], [10.381, 7.767, 20.833], [9.132, 7.763, 22.419], [6.0, 5.545, 14.95], [6.545, 9.511, 21.319], [0.628, 3.595, 16.835], [9.133, 0.76, 22.421], [0.941, 5.951, 19.18], [7.658, 4.258, 21.03], [3.246, 5.185, 14.906], [1.207, 0.655, 17.273], [3.879, 0.762, 22.42], [5.131, 0.761, 20.835], [7.66, 0.759, 21.033], [2.255, 2.453, 17.216], [5.132, 7.76, 20.832], [3.879, 7.764, 22.416], [3.882, 4.263, 22.421], [10.266, 0.903, 18.722], [6.512, 1.265, 14.38], [5.328, 7.519, 16.634], [1.296, 6.016, 21.313], [4.53, 0.881, 14.659], [6.431, 9.455, 19.187], [6.546, 6.01, 21.318], [7.659, 7.762, 21.031], [5.131, 4.261, 20.836], [10.383, 0.762, 20.834], [7.869, 9.065, 15.341], [10.428, 6.015, 22.786], [4.53, 5.643, 16.411], [3.904, 9.484, 18.508], [1.173, 2.522, 19.193], [2.409, 7.766, 21.025], [2.411, 0.765, 21.028], [1.987, 7.695, 16.361], [6.545, 2.508, 21.32], [7.651, 3.638, 17.953], [1.293, 9.516, 21.314], [9.121, 2.646, 18.871], [2.195, 9.394, 17.581], [10.423, 9.516, 22.789], [1.296, 2.514, 21.316], [2.734, 2.515, 22.845], [6.268, 2.526, 19.15], [7.83, 2.711, 16.262], [6.709, 6.319, 19.199], [4.149, 6.073, 18.57], [5.17, 9.511, 22.787], [9.133, 4.26, 22.417], [5.176, 2.511, 22.793], [5.178, 6.015, 22.792], [7.981, 9.511, 22.852], [2.41, 4.264, 21.03], [8.798, 0.132, 17.67], [0.094, 4.278, 18.694], [10.382, 4.26, 20.831], [9.366, 9.497, 13.774], [0.402, 4.67, 12.245], [6.889, 3.516, 14.419], [3.365, 0.433, 13.063], [0.496, 5.393, 15.125], [9.082, 7.75, 18.488], [3.774, 2.039, 18.619], [0.857, 9.512, 19.114], [6.332, 7.751, 14.534], [2.821, 9.858, 15.594]]}, "structure_after_r2SCAN": {"cell_angstrom": [10.5, 10.5, 28.0], "elements": "Si Si O O O O Si Si O Si Si Si O O Si O O O O O Si Si Si O Si Si O O Si Si O Si O O O O O Si Si O O O O O O O O O O O Si O Si O O O Si O O O Si O O O O O O O O Si Si O O O O O Hf Hf Hf O O O Hf O O O O O Hf O Hf O Hf O O O O Hf O O Hf O Hf Hf Hf O O Hf Hf O Hf O O O O O Hf O O O O O Hf Hf Hf O Hf O Hf O O O O O O Hf O O O O O Hf O Hf O Dy O Ra Ra O O Dy O", "tags": "111011101000100000101010100111110001000011100110010010100101111001100101112111111212122221212121122212221112112222121112212121122211112222221121111111111", "positions_angstrom": [[2.032, 8.69, 14.966], [8.147, 1.038, 9.118], [1.867, 5.707, 9.473], [2.651, 1.291, 7.144], [2.645, 8.325, 13.508], [8.855, 6.245, 11.483], [3.677, 9.392, 12.738], [8.625, 1.405, 6.034], [6.176, 6.7, 11.784], [2.862, 2.906, 7.074], [1.826, 6.92, 8.427], [10.411, 3.842, 5.985], [5.08, 9.148, 13.538], [6.499, 3.457, 7.308], [7.624, 4.631, 7.352], [4.256, 3.054, 6.153], [7.015, 5.874, 6.528], [8.949, 10.359, 5.612], [7.95, 8.262, 12.83], [7.37, 8.236, 5.486], [0.248, 0.609, 11.019], [3.783, 0.12, 7.182], [3.008, 4.614, 9.746], [3.461, 9.398, 6.15], [7.674, 7.351, 11.528], [7.291, 8.768, 8.692], [8.755, 1.414, 7.678], [5.775, 0.507, 16.745], [1.411, 3.38, 12.046], [7.58, 3.809, 10.102], [0.595, 2.04, 11.744], [5.296, 5.387, 11.374], [2.096, 7.242, 5.281], [6.136, 8.044, 7.802], [7.091, 1.838, 5.548], [4.256, 5.121, 12.554], [9.135, 4.276, 6.898], [0.604, 6.722, 5.768], [6.324, 7.329, 6.339], [3.176, 3.6, 8.533], [9.218, 0.762, 14.57], [10.356, 10.016, 12.12], [7.28, 2.304, 9.631], [7.843, 4.937, 8.916], [9.776, 2.42, 5.403], [7.594, 8.083, 10.105], [1.712, 8.314, 9.25], [1.421, 3.504, 6.568], [3.222, 7.095, 7.604], [8.911, 3.7, 10.995], [3.409, 7.758, 6.126], [8.639, 8.682, 7.733], [9.296, 4.807, 12.101], [4.869, 7.239, 5.617], [3.508, 9.099, 11.132], [10.0, 7.893, 5.504], [8.78, 8.806, 6.085], [1.582, 0.206, 10.162], [7.026, 10.352, 8.94], [6.397, 4.214, 11.15], [3.68, 4.172, 13.75], [8.666, 4.582, 13.555], [4.802, 3.038, 13.941], [5.224, 0.85, 6.957], [3.758, 9.966, 8.643], [2.521, 3.661, 10.93], [4.397, 5.421, 10.029], [0.204, 5.249, 5.148], [0.657, 6.54, 7.386], [2.657, 9.537, 9.803], [5.748, 2.313, 6.436], [9.424, 0.756, 10.064], [2.229, 3.46, 13.443], [5.842, 4.362, 17.357], [8.044, 2.563, 22.887], [3.392, 2.021, 15.759], [4.593, 4.015, 18.891], [5.315, 0.64, 18.662], [5.372, 7.702, 18.739], [9.019, 5.179, 17.814], [3.256, 4.315, 17.419], [2.794, 6.067, 22.881], [7.778, 0.585, 15.962], [10.486, 2.565, 22.83], [0.412, 8.699, 14.733], [8.046, 6.061, 22.882], [2.788, 9.566, 22.885], [10.44, 7.818, 20.874], [9.191, 7.814, 22.46], [6.05, 5.571, 14.968], [6.604, 9.562, 21.36], [0.729, 3.689, 16.877], [9.192, 0.812, 22.462], [1.005, 5.997, 19.234], [7.717, 4.309, 21.071], [3.299, 5.224, 14.923], [1.295, 0.71, 17.306], [3.938, 0.814, 22.46], [5.19, 0.812, 20.876], [7.719, 0.81, 21.074], [2.321, 2.526, 17.25], [5.191, 7.812, 20.873], [3.938, 7.815, 22.457], [3.94, 4.314, 22.462], [10.344, 0.951, 18.752], [6.533, 1.291, 14.411], [5.38, 7.566, 16.658], [1.355, 6.067, 21.354], [4.552, 0.937, 14.675], [6.478, 9.508, 19.227], [6.604, 6.061, 21.359], [7.718, 7.814, 21.072], [5.19, 4.313, 20.877], [10.442, 0.814, 20.874], [7.913, 9.096, 15.349], [10.487, 6.066, 22.827], [4.578, 5.685, 16.437], [3.941, 9.549, 18.527], [1.233, 2.574, 19.225], [2.468, 7.818, 21.066], [2.469, 0.817, 21.069], [2.059, 7.74, 16.347], [6.603, 2.56, 21.36], [7.723, 3.672, 17.969], [1.352, 9.567, 21.355], [9.182, 2.687, 18.894], [2.237, 9.433, 17.606], [10.482, 9.567, 22.83], [1.355, 2.566, 21.357], [2.793, 2.566, 22.886], [6.335, 2.581, 19.189], [7.869, 2.742, 16.275], [6.75, 6.362, 19.243], [4.204, 6.125, 18.603], [5.229, 9.562, 22.828], [9.191, 4.311, 22.458], [5.235, 2.562, 22.834], [5.237, 6.066, 22.833], [8.04, 9.563, 22.893], [2.469, 4.316, 21.071], [8.886, 0.188, 17.677], [0.145, 4.343, 18.72], [10.441, 4.312, 20.872], [9.392, 9.535, 13.792], [0.417, 4.683, 12.219], [6.928, 3.539, 14.439], [3.426, 0.455, 13.059], [0.56, 5.465, 15.089], [9.119, 7.817, 18.568], [3.843, 2.103, 18.645], [0.918, 9.567, 19.143], [6.368, 7.778, 14.565], [2.894, 9.918, 15.603]]}, "notes_on_the_results": {"known_limit": "Where our DFT code holds a lanthanide's 4f shell in the core, it uses pslibrary's PAW files with an added f projector. That projector was set by agreement with VASP, so a repeat in VASP isn't wholly independent. "}, "run_times": ["melt and quench of 2 cells with the learned potential PET-MAD, 64 runs (153 atoms): 2,595 to 5,361 s each on 4 vCPUs (AMD EPYC, Intel Xeon).", "r²SCAN relaxation in our DFT code, 128 runs (153 atoms): 208 to 2,687 s each on 16 vCPUs (AMD EPYC, Intel Xeon).", "HSE06 single point in our DFT code, 4 runs (153 atoms): 413 to 945 s each on 16 vCPUs (AMD EPYC, Intel Xeon)."]}